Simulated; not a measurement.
{"formula": "CaMn3O(PO4)3", "space_group": "P2_1/m", "property": "band gap and magnetic moments under pressure", "method": {"name": "r²SCAN+U (U = 1.7 eV on Mn), from cells of slightly less and more volume with the shape and atoms relaxed, at 0 K", "program": "dft", "known_error": "In our tests of r²SCAN on nine mostly stiff crystals without moments, the gap's dE/d ln V was on average 1.0 eV from the measured one and its dE/dP 7 meV per GPa, though a soft crystal's error per GPa can be many times that, and those tests say nothing of a magnet's slopes."}, "notes": ["The remaining notes are on the crystal's structure and ground state.", "In our tests on oxides, the gap in r²SCAN with a U missed measured ones by 0.5 eV on average, and was about as often too wide as too narrow.", "r²SCAN+U can choose the wrong magnetic order, or give one to a crystal that really has none."], "caution": "Some of these results are doubtful; see the notes after them.", "values": {"gap_slope_with_pressure_meV_per_GPa": null, "gap_slope_with_log_volume_eV": null, "least_direct_gap_slope_with_log_volume_eV": null, "log_moment_slope_with_log_volume": 0.05, "hydrostatic_bulk_modulus_GPa": 71.4}, "structure": {"cell": {"a": 7.357, "b": 6.221, "c": 10.271, "beta": 98.58}, "sites": [["Ca", "2e", 0.3386, 0.25, 0.8063], ["Mn", "2a", 0, 0, 0], ["Mn", "2e", 0.3223, 0.25, 0.226], ["Mn", "2e", 0.7662, 0.25, 0.4222], ["P", "2e", 0.2253, 0.25, 0.4947], ["P", "2e", 0.6748, 0.25, 0.1024], ["P", "2e", 0.7645, 0.25, 0.7466], ["O", "2e", 0.0484, 0.25, 0.3988], ["O", "2e", 0.1145, 0.25, 0.0902], ["O", "2e", 0.39, 0.25, 0.4176], ["O", "2e", 0.4907, 0.25, 0.018], ["O", "2e", 0.6312, 0.25, 0.2463], ["O", "2e", 0.8133, 0.25, 0.6084], ["O", "2e", 0.9408, 0.25, 0.8465], ["O", "4f", 0.212, 0.5462, 0.9122], ["O", "4f", 0.2457, 0.0586, 0.594], ["O", "4f", 0.3571, 0.5566, 0.2264]], "relaxed_in": "r²SCAN+U (U = 1.7 eV on Mn)", "starting_structure": "a calculated one from the Materials Project"}, "ground_state": {"method": "r²SCAN+U", "program": "dft", "energy_above_hull_meV_per_atom": 3, "band_gap_eV": 0.78, "magnetic_order": "ferromagnetic", "kind_of_order_is_decided_in_this_method": false}, "notes_on_the_results": {"notes": ["With 2% less and more volume (steps of 0.02 in ln V), and the shape and atoms relaxed, in the same magnetic order, the pressure changes by +1.46 and −1.40 GPa, which is a bulk modulus of 71.4 GPa. Each 1% of volume changes a by 0.93%, b by −0.06% and c by 0.15%, and the angles too.", "The r²SCAN+U gap changes by +69 meV when squeezed and by −57 meV when stretched. Those make no single slope. The squeezed side alone gives a dE/d ln V of −3.47 eV and the stretched side −2.86, and neither counts as a result.", "The least direct gap changes by +48 meV when squeezed and by −39 meV when stretched. Those make no single slope. The squeezed side alone gives a dE/d ln V of −2.40 eV and the stretched side −1.94, and neither counts as a result.", "The integral of the spin density's size, which is 0.63 μB per atom, changes by −0.10% when squeezed and by +0.09% when stretched, so d ln m/d ln V is 0.05. The net moment doesn't change.", "The remaining notes are on the crystal's structure and ground state.", "The magnetic order is undecided, since the lowest states are too close to rank with confidence.", "The gap depends on the order: in r²SCAN+U and on the same k-points, another state, with opposed spins and no net moment, has a gap that is 0.06 eV wider."]}, "run_times": {"this_property": ["r²SCAN+U relaxation in a fixed cell, 7 runs (40 atoms, 80 k-points, spin-polarised): from 76 s (4 steps) to 2.2 min (8 steps) on 16 vCPUs (AMD EPYC), summing to 12 min.", "r²SCAN+U single point with band energies, 3 runs (40 atoms, 80 k-points, spin-polarised): from 48 s (bands at 37 k-points) to 75 s (bands at 38 k-points) on 16 vCPUs (AMD EPYC), summing to 3.0 min.", "Together these used 4.1 vCPU-hours."]}}